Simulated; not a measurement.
{"formula": "Cu2CoSnS4", "space_group": "I-42m", "property": "orbital make-up of the electronic states", "method": {"name": "r²SCAN, with Löwdin's projections of the states", "program": "our DFT code", "known_error": "In our tests on 61 crystals, our DFT code and VASP agreed within 0.05 eV on a centre and 1 point on a share nine times in ten, but another choice of orbitals often changes a share by 10 to 60% of itself, and typically moves a centre by 0.1 eV, or by 0.3 for an early metal's d and 0.7 for a metal's p."}, "notes": ["Our DFT code projects the states on free atoms' orbitals, made orthogonal by Löwdin's method, and our own script averages over energy, so counts and shares are approximate.", "A shell's centre is the mean energy of the middle 80% of its filled states, over all its element's atoms, and its marks are the means around their 10% and 90% points. Its count includes its share of the bonds, so a formally empty shell has one too.", "Energies are from the valence-band top, and states are counted down to −12 eV, or −17 for Sn 5s, Sn 5p and S 3p. A shell may have gaps between its marks, so its centre is a mean and needn't be a level. Weight in a distant band can pull a mark far out, and the centre too.", "The shares of the highest filled and the lowest empty state are means over any states that are degenerate with them. Those within 0.3 eV can differ, since a flatter band nearby can outweigh that state.", "The rest of the states lies in shells that aren't named, such as most elements' outer s, or in no orbital, as between the atoms. Most metals' empty p shells aren't projected on, so their neighbours' counts and shares take in part of that weight.", "These states are calculated without spin–orbit coupling, which would split Sn 5p.", "The remaining notes are on the crystal's structure and ground state.", "r²SCAN can choose the wrong magnetic order, or give one to a crystal that really has none."], "caution": "The crystal's structure or ground state is in some doubt; see the notes after the results.", "structure": {"cell": {"a": 5.381, "c": 10.713}, "sites": [["Cu", "4d", 0, 0.5, 0.25], ["Co", "2a", 0, 0, 0], ["Sn", "2b", 0, 0, 0.5], ["S", "8i", 0.237, 0.237, 0.1315]], "relaxed_in": "r²SCAN", "starting_structure": "a measured one from the Crystallography Open Database"}, "values": {"filled_shells": {"Cu 3d": {"electrons_per_atom": 9.7, "centre_eV": -1.98, "lower_mark_eV": -4.1, "upper_mark_eV": -0.8}, "Co 3d": {"electrons_per_atom": 7.5, "centre_eV": -2.77, "lower_mark_eV": -5.1, "upper_mark_eV": -0.9}, "Sn 5s": {"electrons_per_atom": 1.3, "centre_eV": -8.9, "lower_mark_eV": -14.6, "upper_mark_eV": -3.9}, "Sn 5p": {"electrons_per_atom": 2.0, "centre_eV": null, "lower_mark_eV": null, "upper_mark_eV": -1.8}, "S 3p": {"electrons_per_atom": 4.8, "centre_eV": -4.19, "lower_mark_eV": -6.2, "upper_mark_eV": -1.0}}, "shares_within_0.3_eV_of_the_valence_band_top_percent": {"S 3p": 40, "Cu 3d": 39, "Co 3d": 17, "Sn 5p": 1, "the rest": 4}, "shares_within_0.3_eV_of_the_conduction_band_bottom_percent": {"Co 3d": 52, "S 3p": 21, "Sn 5s": 9, "Cu 3d": 5, "Sn 5p": 3, "the rest": 10}, "shares_of_the_highest_filled_state_percent": {"S 3p": 49, "Cu 3d": 37, "Co 3d": 9, "Sn 5p": 1, "the rest": 4}, "shares_of_the_lowest_empty_state_percent": {"S 3p": 36, "Co 3d": 24, "Sn 5s": 23, "Cu 3d": 7, "Sn 5p": 1, "the rest": 10}}, "ground_state": {"method": "r²SCAN", "program": "our DFT code", "energy_above_hull_meV_per_atom": 0, "magnetic_order": "antiferromagnetic"}, "notes_on_the_results": {"notes": ["Part of Sn 5p lies far down, among the s bands, which pull its lower mark down to −14.0 eV, and can pull its centre too, which comes out at −6.55 eV, so neither is given as a value.", "The remaining notes are on the crystal's structure and ground state.", "Without a U, the gap in r²SCAN of a compound with moments on an open d shell can be several times too narrow."]}, "run_times": {"this_property": ["Our DFT code, r²SCAN single point with density of states (16 atoms, 6×6×6 k-mesh, 12×12×12 k-mesh for the density of states, spin-polarised): 11 min on 16 vCPUs (AMD EPYC)."]}}